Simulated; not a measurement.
{"formula": "SrMgSn2Cl8", "space_group": "P2/m", "property": "electric field gradients and quadrupole couplings", "method": {"name": "r²SCAN+rVV10", "program": "dft", "known_error": "In our tests on 74 crystals, 83 quadrupole couplings of various elements lay typically 10% from the measured ones, and within 25% four times in five, though small ones can be far off."}, "notes": ["The gradients are for atoms at rest. Vzz is the tensor's principal value of largest size. A coupling is the size of eQVzz/h, for the isotope's tabulated quadrupole moment Q (Stone, IAEA, INDC(NDS)-0833, 2021). A site's number counts its element's sites in the structure's order.", "Spin–orbit coupling is left out, which can move the gradients at and beside Sn. In our tests it moved some heavy elements' by next to nothing, and Bi's in Bi₂Se₃ by over half.", "The remaining notes are on the crystal's structure and ground state.", "The gap of a halide in r²SCAN+rVV10 is typically 25 to 35% too narrow, by our tests."], "caution": "Some of these results are doubtful; see the notes after them.", "values": {"sites": {"Sr": {"Vzz_1e21_V_per_m2": 4.27, "asymmetry": 0.72, "isotope": "87Sr", "quadrupole_coupling_size_MHz": 31.5, "highest_NQR_line_MHz": 5.02}, "Mg": {"Vzz_1e21_V_per_m2": -0.165, "asymmetry": 0.98, "isotope": "25Mg", "quadrupole_coupling_size_MHz": 0.795, "highest_NQR_line_MHz": 0.211}, "Sn": {"Vzz_1e21_V_per_m2": 1.21, "asymmetry": 0.8}, "Cl1": {"Vzz_1e21_V_per_m2": -5.79, "asymmetry": 0.4, "Vzz_axis": "at 84° to its shortest bond (to Sn)", "isotope": "35Cl", "quadrupole_coupling_size_MHz": 11.4, "highest_NQR_line_MHz": 5.87}, "Cl2": {"Vzz_1e21_V_per_m2": -8.82, "asymmetry": 0.77, "Vzz_axis": "at 77° to its shortest bond (to Mg)", "isotope": "35Cl", "quadrupole_coupling_size_MHz": 17.4, "highest_NQR_line_MHz": 9.55}, "Cl3": {"Vzz_1e21_V_per_m2": 6.74, "asymmetry": 0.98, "isotope": "35Cl", "quadrupole_coupling_size_MHz": 13.3, "highest_NQR_line_MHz": 7.65}}}, "structure": {"cell": {"a": 6.26, "b": 8.306, "c": 6.488, "beta": 90.41}, "sites": [["Sr", "1a", 0, 0, 0], ["Mg", "1b", 0, 0.5, 0], ["Sn", "2l", 0.5, 0.2649, 0.5], ["Cl", "2m", 0.2573, 0, 0.6377], ["Cl", "2n", 0.2249, 0.5, 0.677], ["Cl", "4o", 0.2338, 0.2789, 0.144]], "relaxed_in": "r²SCAN+rVV10", "starting_structure": "a calculated one from the Alexandria database"}, "ground_state": {"method": "r²SCAN+rVV10", "program": "dft", "energy_above_hull_meV_per_atom": 84, "magnetic_order": "none"}, "notes_on_the_results": {"notes": ["By Löwdin's projections, Cl1's p orbital along the axis of Vzz holds 1.91 electrons, and the two across it 1.78 each on average; Cl2's p orbital along the axis of Vzz holds 1.95 electrons, and the two across it 1.80 each on average; Cl3's p orbital along the axis of Vzz holds 1.79 electrons, and the two across it 1.90 each on average. These counts move charge from anions to cations, so they compare only between sites with like neighbours, and to about 0.03 electron. In our tests an imbalance of under 0.2 electron followed the gradient poorly.", "Where the asymmetry is near 1, Vzz's sign and axis say little."]}, "run_times": {"this_property": ["r²SCAN+rVV10 single point with electric field gradients (12 atoms, 108 k-points): 13 s on 16 vCPUs (Intel Xeon).", "r²SCAN+rVV10 single point (12 atoms, 108 k-points): 11 s on 16 vCPUs (Intel Xeon).", "Together these used 6.4 vCPU-minutes."]}}